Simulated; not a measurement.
{"formula": "La6SnAs2Se3", "space_group": "C2/m", "property": "orbital make-up of the electronic states", "method": {"name": "r²SCAN+rVV10, with Löwdin's projections of the states", "program": "our DFT code", "known_error": "In our tests on 61 crystals, our DFT code and VASP agreed within 0.05 eV on a centre and 1 point on a share nine times in ten, but another choice of orbitals often changes a share by 10 to 60% of itself, and typically moves a centre by 0.1 eV, or by 0.3 for an early metal's d and 0.7 for a metal's p."}, "notes": ["Our DFT code projects the states on free atoms' orbitals, made orthogonal by Löwdin's method, and our own script averages over energy, so counts and shares are approximate.", "A shell's centre is the mean energy of the middle 80% of its filled states, over all its element's atoms, and its marks are the means around their 10% and 90% points. Its count includes its share of the bonds, so a formally empty shell has one too.", "Energies are from the Fermi level, and states are counted down to −12 eV, or −17 for La 5d, Sn 5s, Sn 5p, As 4s, As 4p and Se 4p. A shell may have gaps between its marks, so its centre is a mean and needn't be a level. Weight in a distant band can pull a mark far out, and the centre too.", "Densities of states are of both spins, and are converged to about 5%, except beside narrow peaks and in dips. Those at the Fermi level are averaged over about 0.1 eV, so beside a steep edge they take in its tail.", "The rest of the states lies in shells that aren't named, such as most elements' outer s, or in no orbital, as between the atoms. Most metals' empty p shells aren't projected on, so their neighbours' counts and shares take in part of that weight.", "The d shell of La is wide enough to take in part of the neighbours' states, so its weight in the filled states and at the Fermi level can be too high.", "The f shell of La is empty in the free atom, so its count is mixed in from other states, and its weight in the filled states and at the Fermi level depends much on the projection.", "These states are calculated without spin–orbit coupling, which would split Se 4p and Sn 5p."], "structure": {"cell": {"a": 19.109, "b": 4.397, "c": 8.758, "beta": 102.97}, "sites": [["La", "4i", 0.1686, 0, 0.0908], ["La", "4i", 0.1689, 0, 0.5781], ["La", "4i", 0.4975, 0, 0.7434], ["Sn", "2a", 0, 0, 0], ["As", "4i", 0.3316, 0, 0.6641], ["Se", "2c", 0, 0, 0.5], ["Se", "4i", 0.3338, 0, 0.1683]], "relaxed_in": "r²SCAN+rVV10", "starting_structure": "a calculated one from the Alexandria database"}, "values": {"filled_shells": {"La 5d": {"electrons_per_atom": 2.0, "centre_eV": null, "lower_mark_eV": null, "upper_mark_eV": -0.6}, "La 4f": {"electrons_per_atom": 0.2, "centre_eV": -2.13, "lower_mark_eV": -4.4, "upper_mark_eV": -0.3}, "Sn 5s": {"electrons_per_atom": 1.3, "centre_eV": -6.83, "lower_mark_eV": -7.0, "upper_mark_eV": -5.7}, "Sn 5p": {"electrons_per_atom": 2.9, "centre_eV": -1.25, "lower_mark_eV": -2.2, "upper_mark_eV": -0.7}, "As 4s": {"electrons_per_atom": 1.5, "centre_eV": -10.5, "lower_mark_eV": -10.6, "upper_mark_eV": -10.4}, "As 4p": {"electrons_per_atom": 3.8, "centre_eV": -2.52, "lower_mark_eV": -3.2, "upper_mark_eV": -2.1}, "Se 4p": {"electrons_per_atom": 4.5, "centre_eV": -4.12, "lower_mark_eV": -4.6, "upper_mark_eV": -3.3}}, "states_at_the_fermi_level_per_eV_per_atom": 0.35, "mean_states_per_eV_per_atom_in_ranges_from_the_fermi_level": {"−1.5 to 0 eV": 0.41, "−0.3 to 0 eV": 0.3, "0 to 0.3 eV": 0.39, "0 to 1.5 eV": 0.77}, "shares_at_the_fermi_level_percent": {"La 5d": 72, "La 4f": 12, "Sn 5p": 5, "Se 4p": 4, "As 4p": 3, "the rest": 4}, "states_at_the_fermi_level_per_eV_per_atom_of_its_element": {"La 5d": 0.5, "La 4f": 0.084, "Sn 5s": 0.001, "Sn 5p": 0.23, "As 4s": 0.001, "As 4p": 0.061, "Se 4p": 0.054}}, "ground_state": {"method": "r²SCAN+rVV10", "program": "our DFT code", "energy_above_hull_meV_per_atom": 18, "magnetic_order": "none"}, "notes_on_the_results": {"notes": ["Part of La 5d lies far down, among the s bands, which pull its lower mark down to −8.0 eV, and can pull its centre too, which comes out at −2.82 eV, so neither is given as a value.", "Within 1.5 eV of the Fermi level the density of states, per eV and atom and averaged over about 0.1 eV, is highest (1.82) at the upper end of that range. Within 1.5 eV of the Fermi level it is lowest (0.18) at −0.55 eV."]}, "run_times": {"this_property": ["Our DFT code, r²SCAN+rVV10 single point with density of states (12 atoms, 256 k-points, 1,800-point k-mesh for the density of states): 1.8 min on 16 vCPUs (AMD EPYC)."]}}